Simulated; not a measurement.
{"formula": "Ni2Mn3O8", "space_group": "Pmn2_1", "property": "band gap", "method": {"name": "HSE06, without phonons or spin–orbit coupling", "program": "dft", "known_error": "In our tests on 44 magnetic insulators of 3d metals, HSE06 missed the measured gap, mostly an edge of absorption, by 0.7 eV on average, and was usually too wide."}, "notes": ["The least direct gap is taken within one spin.", "HSE06's band edges were sought on its k-mesh, at points where the ground state's bands lie at or near their edges, and where its own levels pointed to a narrower gap. So a place that symmetry doesn't fix is usually taken from those bands, and is only rough.", "Excitations within a partly filled d shell can absorb light far below this gap.", "Coordinates of k are in the reciprocal axes of the conventional cell.", "The remaining notes are on the crystal's structure and ground state.", "r²SCAN+U can choose the wrong magnetic order, or give one to a crystal that really has none."], "caution": "The crystal's structure or ground state is in some doubt; see the notes after the results.", "structure": {"cell": {"a": 5.698, "b": 4.888, "c": 9.315}, "sites": [["Ni", "2a", 0, 0.1868, 0], ["Ni", "2a", 0, 0.2104, 0.4096], ["Mn", "2a", 0, 0.7948, 0.7204], ["Mn", "4b", 0.2397, 0.6973, 0.2159], ["O", "2a", 0, 0.1227, 0.6129], ["O", "2a", 0, 0.4626, 0.8256], ["O", "2a", 0, 0.563, 0.3257], ["O", "2a", 0, 0.8381, 0.1065], ["O", "4b", 0.2263, -0.012, 0.8377], ["O", "4b", 0.235, 0.6244, 0.6099]], "relaxed_in": "r²SCAN+U (U = 2.4 eV on Ni and 1.7 eV on Mn)", "starting_structure": "a guess, made by putting other elements into another crystal's structure, and relaxing or resizing it with learned potentials"}, "values": {"band_gap_eV": 2.95, "gap_type": "indirect", "valence_top_at": "near k = (0, 0.22, 0)", "conduction_bottom_at": "zone-boundary point k = (0.5, 0.5, 0)", "least_direct_gap_eV": 3.03, "least_direct_gap_at": "near k = (0.44, 0.5, 0)", "sizes_of_the_largest_moments_within_atomic_spheres_μB": {"Mn": 2.62, "Ni": 1.7, "O": 0.11}}, "ground_state": {"method": "r²SCAN+U", "program": "dft", "energy_above_hull_meV_per_atom": 35, "band_gap_eV": 1.9, "magnetic_order": "ferrimagnetic"}, "notes_on_the_results": {"notes": ["Both edges belong to the majority spin.", "The remaining notes are on the crystal's structure and ground state.", "Another structure of this formula, one from OQMD in space group C2/m, lies 6 meV per atom below the crystal."]}, "run_times": {"this_property": ["HSE06 single point with band energies (26 atoms, 32 k-points, bands at 6 k-points, spin-polarised): 2.3 min on 16 vCPUs (AMD EPYC)."]}}